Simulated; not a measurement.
{"formula": "BaMnGe2S6", "space_group": "C2/c", "property": "orbital make-up of the electronic states", "method": {"name": "r²SCAN, with Löwdin's projections of the states", "program": "our DFT code", "known_error": "In our tests on 61 crystals, our DFT code and VASP agreed within 0.05 eV on a centre and 1 point on a share nine times in ten, but another choice of orbitals often changes a share by 10 to 60% of itself, and typically moves a centre by 0.1 eV, or by 0.3 for an early metal's d and 0.7 for a metal's p."}, "notes": ["Our DFT code projects the states on free atoms' orbitals, made orthogonal by Löwdin's method, and our own script averages over energy, so counts and shares are approximate.", "A shell's centre is the mean energy of the middle 80% of its filled states, over all its element's atoms, and its marks are the means around their 10% and 90% points. Its count includes its share of the bonds, so a formally empty shell has one too.", "Energies are from the valence-band top, and states are counted down to −12 eV, or −17 for Ba 5p, Ge 4s, Ge 4p and S 3p. A shell may have gaps between its marks, so its centre is a mean and needn't be a level. Weight in a distant band can pull a mark far out, and the centre too.", "The shares of the highest filled and the lowest empty state are means over any states that are degenerate with them. Those within 0.3 eV can differ, since a flatter band nearby can outweigh that state.", "The rest of the states lies in shells that aren't named, such as most elements' outer s, or in no orbital, as between the atoms. Most metals' empty p shells aren't projected on, so their neighbours' counts and shares take in part of that weight.", "The empty d shell of Ba is projected on for the shares, and not for the counts.", "The d shell of Ba is wide enough to take in part of the neighbours' states, so its weight in the filled states can be too high.", "These states are calculated without spin–orbit coupling, which would split Ba 5p.", "The remaining notes are on the crystal's structure and ground state.", "r²SCAN can choose the wrong magnetic order, or give one to a crystal that really has none."], "caution": "The crystal's structure or ground state is in some doubt; see the notes after the results.", "values": {"filled_shells": {"Ba 5p": {"electrons_per_atom": 6.0, "centre_eV": -12.25, "lower_mark_eV": -13.1, "upper_mark_eV": -11.7}, "Mn 3d": {"electrons_per_atom": 5.3, "centre_eV": -2.57, "lower_mark_eV": -3.9, "upper_mark_eV": -0.7}, "Ge 4s": {"electrons_per_atom": 1.2, "centre_eV": -10.47, "lower_mark_eV": -14.7, "upper_mark_eV": -6.2}, "Ge 4p": {"electrons_per_atom": 2.1, "centre_eV": null, "lower_mark_eV": null, "upper_mark_eV": -2.6}, "S 3p": {"electrons_per_atom": 4.8, "centre_eV": -2.65, "lower_mark_eV": -5.8, "upper_mark_eV": -0.9}}, "shares_within_0.3_eV_of_the_valence_band_top_percent": {"S 3p": 63, "Mn 3d": 29, "Ge 4p": 2, "Ba 5d": 1, "Ge 4s": 1, "the rest": 4}, "shares_within_0.3_eV_of_the_conduction_band_bottom_percent": {"S 3p": 39, "Ge 4s": 26, "Ge 4p": 10, "Mn 3d": 7, "Ba 5d": 3, "the rest": 14}, "shares_of_the_highest_filled_state_percent": {"S 3p": 65, "Mn 3d": 28, "Ba 5d": 2, "Ge 4p": 1, "the rest": 4}, "shares_of_the_lowest_empty_state_percent": {"S 3p": 40, "Ge 4s": 27, "Ge 4p": 10, "Mn 3d": 8, "Ba 5d": 1, "the rest": 14}}, "structure": {"cell": {"a": 12.647, "b": 11.496, "c": 6.842, "beta": 108.01}, "sites": [["Ba", "4e", 0, 0.1956, 0.25], ["Mn", "4e", 0, 0.608, 0.25], ["Ge", "8f", 0.2174, 0.0929, 0.7749], ["S", "8f", 0.1026, 0.4297, 0.129], ["S", "8f", 0.1311, 0.0285, 0.0011], ["S", "8f", 0.1573, 0.2688, 0.6886]], "relaxed_in": "r²SCAN", "starting_structure": "a calculated one from the Alexandria database"}, "ground_state": {"method": "r²SCAN", "program": "our DFT code", "energy_above_hull_meV_per_atom": 48, "magnetic_order": "antiferromagnetic"}, "notes_on_the_results": {"notes": ["Part of Ge 4p lies far down, among the s bands, which pull its lower mark down to −13.2 eV, and can pull its centre too, which comes out at −6.71 eV, so neither is given as a value.", "The highest energy at which Ba 5p holds most of the states is −11.67 eV, and the next band begins 2.70 eV above that.", "The remaining notes are on the crystal's structure and ground state.", "Without a U, the gap in r²SCAN of a compound with moments on an open d shell can be several times too narrow."]}, "run_times": {"this_property": ["Our DFT code, r²SCAN single point with density of states, 2 runs (40 atoms, 36 k-points, 225-point k-mesh for the density of states, spin-polarised): 3.8 to 4.5 min each on 16 vCPUs (AMD EPYC).", "Of these, the runs added for the analysis of the shells (methods run: r²SCAN) used 61 vCPU-minutes.", "Of these, the runs added for the analysis of the band edges (methods run: r²SCAN) used 72 vCPU-minutes.", "A calculation may also rest on runs that weren't added for it."]}}